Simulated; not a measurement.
{"formula": "CaGa2", "space_group": "P6/mmm", "property": "relaxed structure and formation energy", "method": {"name": "r²SCAN", "program": "dft", "known_error": "On alloys and other crystals with few anions or none in our tests, it missed measured formation enthalpies by 0.05 eV per atom and volumes by 1.5% on average. Its competing phases and elements may have used one too. Put on one zero, their energies agreed within 0.13 meV per atom in nine of ten, but about one magnetic run in fifty ended in another state."}, "notes": ["A learned potential took the relaxation's first steps, and DFT finished it. No distortion of lower symmetry was looked for, except any that an order of spins or orbitals brings, so the crystal may be unstable against one.", "The hull is built from a list of measured and predicted phases of these elements, in the same method. Most of those were relaxed by a learned potential and then loosely by DFT, which in a few left the potential's cell as it was.", "The states at the Fermi level are averaged over about 0.1 eV.", "The formation energy is relative to fcc Ca and α-Ga.", "A real form can lie above another if it is made at high pressure or temperature. DFT can also misrank two forms, as r²SCAN puts rutile above anatase, and hcp Co above bcc."], "structure": {"cell": {"a": 4.243, "c": 4.391}, "sites": [["Ca", "1a", 0, 0, 0], ["Ga", "2d", "1/3", "2/3", 0.5]], "relaxed_in": "r²SCAN", "before_relaxation": {"source": "a calculated one from the Materials Project", "space_group": "P6/mmm", "cell": {"a": 4.239, "c": 4.416}, "sites": [["Ca", "1a", 0, 0, 0], ["Ga", "2d", "1/3", "2/3", 0.5]]}}, "values": {"formation_energy_eV_per_atom": -0.581, "energy_above_hull_meV_per_atom": 20, "cohesive_energy_eV_per_atom": 3.17, "band_gap_eV": 0.0, "states_at_fermi_level_per_eV_per_atom": 0.45, "unenhanced_sommerfeld_coefficient_mJ_per_K2_per_mol_of_atoms": 1.07, "density_g_per_cm3": 4.35, "volume_Å3_per_atom": 22.82, "magnetic_order": "none", "dimensions_of_bonding": 3, "is_polar": false, "nearest_neighbours_Å": {"Ga–Ga": 2.45, "Ca–Ga": 3.29}, "neighbours": {"Ca": "12 Ga at 3.29 Å", "Ga": "3 Ga at 2.45 Å and 6 Ca at 3.29 Å"}, "lowest_mixture_of_other_formulas": [{"formula": "Ca5Ga9", "space_group": "Cmcm", "share_of_atoms": 0.718, "formation_energy_eV_per_atom": -0.585, "structure_is_by_analogy": true}, {"formula": "Ca3Ga8", "space_group": "Immm", "share_of_atoms": 0.282, "formation_energy_eV_per_atom": -0.515, "structure_is_from": "the Materials Project"}], "energy_above_that_mixture_meV_per_atom": -15}, "measured": ["The measured melting point is 1262 K, by differential scanning calorimetry (Haarmann et al., Chemistry – A European Journal, 2009).", "Measured on CaGa2 (P63/mmc): formation enthalpy -116 kJ/mol, or -0.402 eV per atom (give or take 0.05, at 298 K, by liquid-gallium solution calorimetry).", "Measured on CaGa2 (P63/mmc): formation enthalpy -116 kJ/mol (give or take 0.05, at 298 K, by liquid-gallium solution calorimetry)."], "notes_on_the_results": {"notes": ["The crystal lies 20 meV per atom above another structure of this formula, one from the Materials Project in space group P6_3/mmc. That structure has a formation energy of −0.601 eV per atom and 20.9 Å³ per atom, and is listed with 6 atoms in its primitive cell. On its own mesh of k-points, that structure's gap is zero in r²SCAN. The Materials Project or the COD lists a sample in that space group.", "The relaxed crystal is itself among the listed phases, one from the Materials Project, and the Materials Project or the COD lists a sample in its space group.", "No moments survive from a start with parallel spins."]}, "run_times": {"relaxation_and_ground_state": ["r²SCAN single point, 3 runs (3 atoms): from 5 s (648 k-points, light settings) to 6 s (648 k-points, spin-polarised, light settings) on 4 vCPUs (AMD EPYC), summing to 17 s.", "r²SCAN relaxation (3 atoms, 9×9×9 k-mesh, 4 steps): 8 s on 4 vCPUs (AMD EPYC).", "r²SCAN relaxation (3 atoms, 3,840 k-points, 5 steps): 7 s on 16 vCPUs (AMD EPYC).", "r²SCAN single point with band energies (3 atoms, 9×9×9 k-mesh, bands at 258 k-points): 8 s on 4 vCPUs (AMD EPYC).", "Together these used 4.1 vCPU-minutes."]}}